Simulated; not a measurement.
{"formula": "Sr3(BO3)2", "space_group": "R-3c", "property": "infrared spectrum", "method": {"name": "r²SCAN, from the harmonic vibrations at Γ and the Born charges", "program": "dft", "known_error": "In our tests of r²SCAN on 200 measured infrared and Raman lines of 41 crystals, half of the frequencies were within 1.6% and nine in ten within 7%, soft ones worst, but no intensity was compared with a measurement."}, "notes": ["By symmetry, the optical modes are 5A1g + 11Eg, seen in Raman spectra alone; 5A2u + 10Eu, seen in infrared spectra alone; and 5A1u + 6A2g, seen in neither.", "The lines are at their harmonic, transverse frequencies. Stability away from Γ wasn't calculated. Intensities are areas, averaged over directions and for a mole of the formula as it's written. A relative one has the largest as 100, and is null where symmetry forbids the line. Brackets give the direction of the field that is absorbed. Only the main shares of the kinetic energy are given. A line with no motion named may still stretch bonds.", "The remaining notes are on the crystal's structure and ground state.", "The gap in r²SCAN is typically 20 to 30% too narrow, by our tests."], "structure": {"cell": {"a": 9.055, "c": 12.534}, "sites": [["Sr", "18e", 0.3547, 0, 0.25], ["B", "12c", 0, 0, 0.1156], ["O", "36f", 0.01, 0.1581, 0.3857]], "relaxed_in": "r²SCAN", "starting_structure": "a measured one from the Crystallography Open Database"}, "values": {"infrared_active_lines": 15, "strongest_line_cm-1": 1205, "its_intensity_km_per_mol": 3366, "total_intensity_km_per_mol": 7431, "highest_polar_longitudinal_frequency_cm-1": 1329, "lines": [{"frequency_cm-1": 48, "symmetry": "Eg", "relative_intensity": null, "raman_active": true, "kinetic_energy": "Sr 79%, O 20%"}, {"frequency_cm-1": 93, "symmetry": "Eu (⊥ c)", "relative_intensity": 0, "raman_active": false, "kinetic_energy": "Sr 87%"}, {"frequency_cm-1": 118, "symmetry": "A2u (∥ c)", "relative_intensity": 8, "raman_active": false, "kinetic_energy": "Sr 63%, O 29%"}, {"frequency_cm-1": 127, "symmetry": "A2g", "relative_intensity": null, "raman_active": false, "kinetic_energy": "Sr 98%"}, {"frequency_cm-1": 130, "symmetry": "A1g", "relative_intensity": null, "raman_active": true, "kinetic_energy": "Sr 95%"}, {"frequency_cm-1": 135, "symmetry": "Eg", "relative_intensity": null, "raman_active": true, "kinetic_energy": "O 52%, Sr 44%"}, {"frequency_cm-1": 162, "symmetry": "Eu (⊥ c)", "relative_intensity": 0, "raman_active": false, "kinetic_energy": "Sr 92%"}, {"frequency_cm-1": 173, "symmetry": "Eg", "relative_intensity": null, "raman_active": true, "kinetic_energy": "Sr 51%, O 44%"}, {"frequency_cm-1": 177, "symmetry": "A2u (∥ c)", "relative_intensity": 7, "raman_active": false, "kinetic_energy": "Sr 66%, O 28%"}, {"frequency_cm-1": 179, "symmetry": "A1u", "relative_intensity": null, "raman_active": false, "kinetic_energy": "O 70%, B 20%", "motion": "shifts BO₃ groups"}, {"frequency_cm-1": 186, "symmetry": "Eg", "relative_intensity": null, "raman_active": true, "kinetic_energy": "Sr 67%, O 33%"}, {"frequency_cm-1": 189, "symmetry": "A1u", "relative_intensity": null, "raman_active": false, "kinetic_energy": "Sr 86%"}, {"frequency_cm-1": 197, "symmetry": "A2g", "relative_intensity": null, "raman_active": false, "kinetic_energy": "Sr 97%"}, {"frequency_cm-1": 207, "symmetry": "Eg", "relative_intensity": null, "raman_active": true, "kinetic_energy": "O 49%, Sr 48%"}, {"frequency_cm-1": 220, "symmetry": "A2g", "relative_intensity": null, "raman_active": false, "kinetic_energy": "O 76%, B 20%", "motion": "shifts BO₃ groups"}, {"frequency_cm-1": 236, "symmetry": "Eu (⊥ c)", "relative_intensity": 0, "raman_active": false, "kinetic_energy": "O 83%", "motion": "turns BO₃ groups"}, {"frequency_cm-1": 240, "symmetry": "A1g", "relative_intensity": null, "raman_active": true, "kinetic_energy": "O 78%, B 20%", "motion": "shifts BO₃ groups"}, {"frequency_cm-1": 243, "symmetry": "Eu (⊥ c)", "relative_intensity": 30, "raman_active": false, "kinetic_energy": "O 67%, Sr 25%"}, {"frequency_cm-1": 272, "symmetry": "A2u (∥ c)", "relative_intensity": 0, "raman_active": false, "kinetic_energy": "O 98%", "motion": "turns BO₃ groups"}, {"frequency_cm-1": 275, "symmetry": "Eu (⊥ c)", "relative_intensity": 6, "raman_active": false, "kinetic_energy": "O 81%", "motion": "shifts BO₃ groups"}, {"frequency_cm-1": 281, "symmetry": "Eg", "relative_intensity": null, "raman_active": true, "kinetic_energy": "O 79%", "motion": "shifts BO₃ groups"}, {"frequency_cm-1": 282, "symmetry": "A2g", "relative_intensity": null, "raman_active": false, "kinetic_energy": "O 100%", "motion": "turns BO₃ groups"}, {"frequency_cm-1": 296, "symmetry": "A1g", "relative_intensity": null, "raman_active": true, "kinetic_energy": "O 96%", "motion": "turns BO₃ groups"}, {"frequency_cm-1": 301, "symmetry": "A1u", "relative_intensity": null, "raman_active": false, "kinetic_energy": "O 97%", "motion": "turns BO₃ groups"}, {"frequency_cm-1": 305, "symmetry": "Eu (⊥ c)", "relative_intensity": 12, "raman_active": false, "kinetic_energy": "O 89%", "motion": "turns BO₃ groups"}, {"frequency_cm-1": 312, "symmetry": "Eg", "relative_intensity": null, "raman_active": true, "kinetic_energy": "O 86%", "motion": "shifts BO₃ groups"}, {"frequency_cm-1": 593, "symmetry": "Eg", "relative_intensity": null, "raman_active": true, "kinetic_energy": "O 93%", "motion": "bends BO₃ groups"}, {"frequency_cm-1": 601, "symmetry": "Eu (⊥ c)", "relative_intensity": 2, "raman_active": false, "kinetic_energy": "O 93%", "motion": "bends BO₃ groups"}, {"frequency_cm-1": 603, "symmetry": "Eg", "relative_intensity": null, "raman_active": true, "kinetic_energy": "O 93%", "motion": "bends BO₃ groups"}, {"frequency_cm-1": 613, "symmetry": "Eu (⊥ c)", "relative_intensity": 0, "raman_active": false, "kinetic_energy": "O 95%", "motion": "bends BO₃ groups"}, {"frequency_cm-1": 706, "symmetry": "A2u (∥ c)", "relative_intensity": 10, "raman_active": false, "kinetic_energy": "B 80%, O 20%", "motion": "bends BO₃ groups"}, {"frequency_cm-1": 733, "symmetry": "A1u", "relative_intensity": null, "raman_active": false, "kinetic_energy": "B 78%, O 22%", "motion": "bends BO₃ groups"}, {"frequency_cm-1": 752, "symmetry": "A2g", "relative_intensity": null, "raman_active": false, "kinetic_energy": "B 79%, O 21%", "motion": "bends BO₃ groups"}, {"frequency_cm-1": 770, "symmetry": "A1g", "relative_intensity": null, "raman_active": true, "kinetic_energy": "B 79%, O 21%", "motion": "bends BO₃ groups"}, {"frequency_cm-1": 891, "symmetry": "A2u (∥ c)", "relative_intensity": 0, "raman_active": false, "kinetic_energy": "O 100%", "motion": "stretches B–O symmetrically"}, {"frequency_cm-1": 899, "symmetry": "A2g", "relative_intensity": null, "raman_active": false, "kinetic_energy": "O 100%", "motion": "stretches B–O symmetrically"}, {"frequency_cm-1": 907, "symmetry": "A1u", "relative_intensity": null, "raman_active": false, "kinetic_energy": "O 100%", "motion": "stretches B–O symmetrically"}, {"frequency_cm-1": 907, "symmetry": "A1g", "relative_intensity": null, "raman_active": true, "kinetic_energy": "O 100%", "motion": "stretches B–O symmetrically"}, {"frequency_cm-1": 1203, "symmetry": "Eg", "relative_intensity": null, "raman_active": true, "kinetic_energy": "B 75%, O 25%", "motion": "stretches B–O antisymmetrically"}, {"frequency_cm-1": 1205, "symmetry": "Eu (⊥ c)", "relative_intensity": 100, "raman_active": false, "kinetic_energy": "B 78%, O 22%", "motion": "stretches B–O antisymmetrically"}, {"frequency_cm-1": 1233, "symmetry": "Eg", "relative_intensity": null, "raman_active": true, "kinetic_energy": "B 74%, O 25%", "motion": "stretches B–O antisymmetrically"}, {"frequency_cm-1": 1238, "symmetry": "Eu (⊥ c)", "relative_intensity": 44, "raman_active": false, "kinetic_energy": "B 75%, O 25%", "motion": "stretches B–O antisymmetrically"}]}, "ground_state": {"method": "r²SCAN", "program": "dft", "energy_above_hull_meV_per_atom": 0, "magnetic_order": "none"}, "notes_on_the_results": {"notes": ["The Born charges, as means over directions and each element's atoms, are 2.44 for Sr, 1.98 for B and −1.88 for O."]}, "run_times": {"this_property": ["r²SCAN DFPT Γ-point phonons, permittivity and Born charges with their ground state (22 atoms, 32 k-points, 32-point k-mesh for the density and further k-points of its own for the field's response): 36 s on 16 vCPUs (AMD EPYC)."]}}